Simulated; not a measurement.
{"title": "Selective deposition: Mo(CO)₆ [hexacarbonylmolybdenum] on a layer of the inhibitor HCOOH [formic acid] on amorphous Al₂O₃ with 7.2 OH per nm²", "layer": {"each_molecule_binds_by": "HCOOH + OH* → CHO₂* + H₂O", "molecules_in_the_full_cell": 5, "molecules_per_nm2": 4.5, "note": "The layer is taken as given here, whether or not it would form and last at a process's temperature."}, "notation": "A star marks what is bound to the surface, and an inhibitor's group is written as its formula in square brackets.", "series": [{"series": "Selective deposition: Mo(CO)₆ [hexacarbonylmolybdenum] on a layer of HCOOH [formic acid] on each surface", "what_changes": "the surface"}, {"series": "Selective deposition: each precursor on a layer of HCOOH [formic acid] on amorphous Al₂O₃ with 7.2 OH per nm²", "what_changes": "the precursor"}, {"series": "Selective deposition: Mo(CO)₆ [hexacarbonylmolybdenum] on a layer of each inhibitor on amorphous Al₂O₃ with 7.2 OH per nm²", "what_changes": "the inhibitor"}], "method": {"slab": "The slab was cut from a glass that the learned potential PET-MAD-S 1.6 quenched from the melt, and that r²SCAN+rVV10 relaxed to zero stress. Its lower part is held, and carries three split water molecules. That potential placed the water, and annealed the slab, and r²SCAN+rVV10 then chose among several forms. Learned potentials proposed the layer's packing. For this record DFT relaxed all but the 52 held atoms of the slab's 121 (Al₃₆C₅H₁₄O₆₆), in a periodic cell of 10.36 by 10.70 Å at 90° (1.11 nm²) that is 30 Å high. Those atoms and that height are the full layer's.", "dft": "Plane-wave PAW DFT, with a cutoff of 540 eV (around which the plane waves fade out), the Γ point alone, Gaussian smearing of 0.01 eV and a dipole correction. Each gas is one molecule in a box, at the same cutoff. Structures were converged on r²SCAN+rVV10's own forces, to 0.05 eV/Å, or at worst 0.1, unless a doubt says otherwise, by our optimiser, in which a learned potential only chooses the next point. Each energy is then a single point with a search for lower electronic states, magnetic ones included. The values in HSE06-D3(BJ), optB88-vdW, rev-vdW-DF2 and ωB97M-V are such single points on r²SCAN+rVV10's structures, and not those methods' own minima or saddles.", "search": "The structures were proposed by the potential PET-MAD (PET-MAD-S 1.6, learned from r²SCAN without spin), with D3(BJ) added. For binding, the whole precursor was dropped on the layer from up to 32 starts, and the lowest were briefly annealed with the layer. A reaction's own start counts as bound too, unless the potential's way in to it has a hump that would hinder it. A lower start behind such a hump is noted, or listed as a reaction if it binds by over 1.8 eV. Each search's energies count from the lowest, in DFT, of a few forms of the layer alone, among them any lower one that it had itself made. These reactions were searched, unless a note says otherwise: up to three sorts with the face itself, at the roomiest places that the layer leaves, and the likeliest of a few sorts of attack on the inhibitor. For each, the precursor was lowered into the layer from up to 32 starts, held with its bonds half made, and annealed. The lowest structures were climbed to saddles, or scanned along those bonds. Where the top was low, the precursor was also drawn back out by stages, to look for a higher point on its way in. DFT then converged the best path's top and its products, but didn't follow the path between them. A saddle has a negative curvature in DFT along the reacting bonds, and may have soft unstable motions besides. Where none was reached, the top is a structure that springs held, without the springs' energy, which can lie above or below the true saddle. Where the way in has a top too, the values are for the one whose free energy at 500 K is estimated to be higher, and each rate takes whichever is higher by its own method and temperature. A second learned potential also annealed some of the best structures, and its structure is used where DFT found that clearly lower. A lower pose or path, or another reaction altogether, may exist.", "warnings": "The optimiser's points go through the program's interface for dynamics, which can warn of a trajectory's energy whenever the search jumps to an unrelated structure. A real change of electronic state at a given structure shows against its single point, and is then listed as a doubt.", "states": "All of these are r²SCAN+rVV10's, unless a key names another method. An atom's number is its place in the cell, and a bonded neighbour is any atom within about 1.3 times the sum of the covalent radii, which at a saddle can be a mere contact. Energies count from the surface before the step, with any arriving gas far away. A slab's gap and edges are those of the whole thin slab at its k-points, surface states and underside included, so they aren't the material's own. The dipole is the whole cell's, and is positive where its positive end is on top. The room above a site is the mean distance to the inhibitors' nearest heavy atom from points 1.5, 3 and 4.5 Å above it, each counted up to 6 Å. Positions are those of the precursor and the atoms that hold it, with the vacuum along +z.", "rates": "Rates are by transition-state theory, from each named method's energies on r²SCAN+rVV10's structures, with a value for each temperature. The spread is the range of the methods' logarithms. rev-vdW-DF2 and optB88-vdW are close kin, so their agreement shows little. Gases are ideal, with their translation, rigid rotation, symmetry number and spin. Calculated vibrations are r²SCAN+rVV10's harmonic ones, of the whole molecule and of the surface's light atoms that it engages. A small imaginary one counts as real, and any under 50 cm⁻¹ is raised to that. Estimated vibrations come from a rule of ours, which turns a gas's rigid motions into soft vibrations and is fitted to calculated ones, so their prefactors are only typical ones. On 919 calculated states, most of them outside that fit, it misses the free energy's thermal part by 12% on average (about 13-fold in a rate at 280 °C), and by far more with bulky ligands, so it's shifted to match a like calculated state where there is one. For a bulky precursor that is bonded or reacting on an insulator's layer, that shift instead comes from fits of ours to how tightly its structure is held, made on about 4,000 calculated states. With each face left out in turn, they miss those states' thermal part by 5% on average (about threefold in a rate at 250 °C). They're less sure in the most crowded states, and at a top that is no saddle. Every site is taken to cover 0.2 nm², to match the calculated one, to ignore its neighbours and to trap each molecule that strikes it while it's empty. Desorption follows from that by detailed balance. “At once” marks a constant over kT/h, about 10¹³ s⁻¹, where this theory fails and no spread is given. A reaction's rate is how fast an unreacted site is converted for good, if that were its only reaction. A product can fall back until its by-product leaves, or until a further step uses it up, which is assumed to take a second. Only the time that a site spends unreacted is counted, so a rate can exceed that step's. The rate includes the wait for a molecule, so it can't exceed the collisions, and methods that all reach that limit may still differ on the barrier. Tunnelling, other conformers and a weakly bound molecule's free gliding are left out, so the spread isn't the whole error. These are single steps on an ideal face, and not rates of growth."}, "known_errors": ["This method's transition states missed our check against measurements: r²SCAN+rVV10 put 18 of 19, mostly of small molecules on silicon and metals, lower against the gas than experiments do, and was off by 0.38 eV on average (76% of their mean size, or 3.7 decades in a rate at 250 °C), and rev-vdW-DF2 by 0.30 eV (59%). A second check judged r²SCAN+rVV10's mean errors by pass marks that we fixed beforehand. Its measurements are mostly of small molecules, and its desorptions mostly of weakly bound ones, near 200 K. The 55 free-energy barriers to desorption from metals were 22% off, mostly too high, which passes, but is no better than guessing one value for all (rev-vdW-DF2 was 30% off, mostly too low, and misses). Without Au and Ag r²SCAN+rVV10's error is 32%, which would miss. The 31 on bare oxides and graphite were 18% off, which passes (rev-vdW-DF2 was 29% off, and misses). The 20 prefactors of desorption were 1.5 decades off, mostly too high, which only just passes, but is no better than guessing one value for all. The 16 free-energy barriers to a first reaction on metals were 26% off, mostly too low, which misses (rev-vdW-DF2 was 26% off, mostly too low, and misses). The 14 free-energy barriers to a layer's decomposition on metals were 51% off, mostly too high, which misses, and is no better than guessing one value for all (rev-vdW-DF2 was 50% off, and misses). The worst was four times too high, in a perfect layer that left its fragments no free site, and 3 more layers gave no value. The 10 chances that a precursor reacts at a collision were 4.2 decades off, too high in 8, which misses, and is no better than guessing one value for all (rev-vdW-DF2 was 4.0 decades off, too high in 8, and misses). About half of those references are our estimates from the dose that saturates a face, whereas the calculation is for its best site. The 12 chances that H₂ or CH₄ reacts at a collision with a metal were 1.6 decades off, too high in 12, which passes (rev-vdW-DF2 was 1.0 decades off, too high in 10, and passes). The 43 full layers' densities were 27% off, which misses. On metals the outcome was right for 42 of 43 molecules that react on heating, and 18 of 27 that leave whole, which misses. Another 5 of its slowest cases hadn't ended. No rate was checked for a precursor of Mo, Ru or Hf, on a native oxide, or for any precursor on a layer.", "The layer is one packing in a small periodic cell, on an ideal slab, and a missing molecule repeats in every cell. A real layer has a range of gaps, and boundaries and dirt, and can spread aside to make room. A co-reactant can also change it, as by hydrolysing a silane's remaining ligands. So these numbers don't say whether a real film grows. No barrier in a layer has been checked against a measurement.", "Forty cases on layers were searched again, from another seed and with twice the effort. In r²SCAN+rVV10, 76 bound states moved by 0.06 eV on average (5% of the binding), and three were lower by 0.2 to 0.9 eV. 126 reactions' tops moved by 0.15 eV (13% of their mean distance from the gas's level): 12 were lower by 0.2 to 1.3 eV, and 14 higher by 0.2 to 1.0. So the fastest rate at 250 °C moved over a hundredfold on 17 of 75 faces. Both searches share their potentials and their rules for sites, and can miss the same path.", "Outside the rates, energies are electronic ones, extrapolated to no smearing, with no zero-point, thermal or entropy terms and no spin–orbit coupling. They hold for this slab and coverage, and the slab's size wasn't varied for this case.", "These are calculated steps on ideal slabs, and no forecast of whether or where a film grows, even where the methods agree. A rule that we built on such steps called 22 of 50 published cases of selective deposition rightly (44%), where always saying “no selectivity” gets 25.", "The Al₂O₃ slab isn't in its lowest form. The values here count from the slab as it was prepared, unless they say otherwise."], "doubts": ["This is one patch of 1.1 nm² of one glass, whose sites differ from each other and from other patches'."], "on_the_full_layer": {"the_layer_alone": {"room_above_the_roomiest_site_Å": 3.0, "gap_eV": {"r²SCAN+rVV10": 4.61, "HSE06-D3(BJ)": 5.71}, "band_edges_from_the_vacuum_eV": {"r²SCAN+rVV10": {"highest_filled": -6.69, "lowest_empty": -2.08}, "HSE06-D3(BJ)": {"highest_filled": -7.54, "lowest_empty": -1.82}}, "dipole_e_Å": -0.24}, "binding": {"value": {"quantity": "adsorption energy of the whole precursor, which is negative where it binds", "eV": {"r²SCAN+rVV10": -0.59, "HSE06-D3(BJ)": -0.65, "optB88-vdW": -0.75, "rev-vdW-DF2": -0.42, "ωB97M-V": -0.65}, "agreement": "The slab's 5 methods with dispersion agree on the sign, and span 0.33 eV, or 56% of r²SCAN+rVV10's value."}, "held_by": "no bond or hydrogen bond, going by distances", "shortest_distances_Å": {"its O to an inhibitor's C": 2.89}, "height_of_its_Mo_above_the_undisturbed_layer's_highest_heavy_atom_Å": 1.1, "bader_charge_of_the_bound_molecule_e": -0.02}, "reactions": [{"sort": "loss of its CO to the gas", "equation": "Mo(CO)₆ → Mo(CO)₅* + CO"}, {"sort": "an attack at a lone pair of the inhibitor's O", "equation": "[CHO₂]* + Mo(CO)₆ → [CHO₂]Mo(CO)₅* + CO", "outcome": "DFT converged a saddle, which in the learned potential leads from the whole precursor to the products. On the way in between the inhibitors, the potential found no hump that lay above both its own top of the reaction and a level 1.1 eV under the gas.", "values": [{"quantity": "energy of the saddle, from the layer and the gas apart", "eV": {"r²SCAN+rVV10": 0.74, "HSE06-D3(BJ)": 0.73, "optB88-vdW": 0.55, "rev-vdW-DF2": 0.85, "ωB97M-V": 0.72}, "agreement": "The slab's 5 methods with dispersion agree on the sign, and span 0.30 eV, or 41% of r²SCAN+rVV10's value."}, {"quantity": "barrier, from the bound precursor to the saddle", "eV": {"r²SCAN+rVV10": 1.33, "HSE06-D3(BJ)": 1.38, "optB88-vdW": 1.3, "rev-vdW-DF2": 1.28, "ωB97M-V": 1.37}, "agreement": "The slab's 5 methods with dispersion span 0.10 eV, or 8% of r²SCAN+rVV10's value."}, {"quantity": "reaction energy with all the products on the surface, from the layer and the gas apart", "eV": {"r²SCAN+rVV10": 0.19, "HSE06-D3(BJ)": 0.1, "optB88-vdW": -0.02, "rev-vdW-DF2": 0.32, "ωB97M-V": 0.03}, "agreement": "The slab's 5 methods with dispersion lie on both sides of zero, and span 0.34 eV, or 179% of r²SCAN+rVV10's value."}, {"quantity": "reaction energy with its last product in the gas, from the layer and the gas apart", "eV": {"r²SCAN+rVV10": 0.3, "HSE06-D3(BJ)": 0.2, "optB88-vdW": 0.13, "rev-vdW-DF2": 0.41, "ωB97M-V": 0.13}, "agreement": "The slab's 5 methods with dispersion agree on the sign, and span 0.28 eV, or 93% of r²SCAN+rVV10's value."}], "states": [{"state": "the reaction's top", "energy_eV": 0.74, "lengths_Å": {"Mo122–O108": 2.62, "Mo122–C123": 2.68}, "height_of_its_Mo_above_the_undisturbed_layer's_highest_heavy_atom_Å": 1.6, "bonded_neighbours_Å": {"O108": "C107 1.23", "Mo122": "C133 1.94, C131 2.02, C129 2.04, C127 2.06, C125 2.08, C123 2.68", "C123": "O124 1.14, Mo122 2.68"}, "bader_charges_e": {"O108": -1.25, "Mo122": 1.49, "C123": 1.1}, "gap_eV": {"r²SCAN+rVV10": 2.5, "HSE06-D3(BJ)": 3.2}, "dipole_e_Å": -0.76}, {"state": "the products on the surface", "energy_eV": 0.19, "lengths_Å": {"Mo122–O108": 2.24, "Mo122–C123": 5.22}, "height_of_its_Mo_above_the_undisturbed_layer's_highest_heavy_atom_Å": 1.2, "bonded_neighbours_Å": {"O108": "C107 1.24, Mo122 2.24", "Mo122": "C133 1.97, C129 2.02, C131 2.04, C125 2.05, C127 2.05, O108 2.24", "C123": "O124 1.13"}, "bader_charges_e": {"O108": -1.26, "Mo122": 1.5, "C123": 1.22}, "gap_eV": {"r²SCAN+rVV10": 2.86, "HSE06-D3(BJ)": 3.57}, "dipole_e_Å": -0.77}, {"state": "the surface without what leaves", "energy_eV": 0.3, "lengths_Å": {"Mo122–O108": 2.24}, "height_of_its_Mo_above_the_undisturbed_layer's_highest_heavy_atom_Å": 1.0, "bonded_neighbours_Å": {"O108": "C107 1.24, Mo122 2.24", "Mo122": "C133 1.96, C131 2.03, C129 2.04, C127 2.05, C125 2.05, O108 2.24"}, "bader_charges_e": {"O108": -1.26, "Mo122": 1.5}, "gap_eV": {"r²SCAN+rVV10": 2.88, "HSE06-D3(BJ)": 3.58}, "dipole_e_Å": -0.75}], "positions_Å": {"the reaction's top": "C107 3.05 7.78 17.66; O108 2.45 6.71 17.63; Mo122 2.42 5.18 19.75; C123 3.89 4.34 17.68; O124 4.47 3.43 17.32; C125 1.78 7.06 20.34; O126 1.33 7.99 20.83; C127 4.31 5.58 20.44; O128 5.36 5.79 20.86; C129 0.53 4.87 19.05; O130 -0.55 4.75 18.70; C131 2.76 3.19 19.75; O132 2.89 2.06 19.90; C133 1.86 4.71 21.55; O134 1.53 4.42 22.62"}}], "rates": {"celsius": [150, 250, 350], "gas_pressure_Pa": 10, "log10_collisions_with_a_site_per_second": [4.2, 4.2, 4.1], "the_whole_molecule": {"vibrations": "estimated", "entropy_of_adsorption_J_per_mol_K_at_250_C_and_1_bar": -162, "desorption": {"log10_prefactor_per_second_at_250_C": 16.4, "arrhenius_activation_energy_eV_at_250_C": {"r²SCAN+rVV10": 0.47, "optB88-vdW": 0.64, "HSE06-D3(BJ)": 0.54, "ωB97M-V": 0.53}, "log10_rate_constant_per_second": {"r²SCAN+rVV10": [10.8, 11.9, 12.6], "rev-vdW-DF2": [12.7, "at once", "at once"], "optB88-vdW": [8.8, 10.3, 11.3], "HSE06-D3(BJ)": [10.0, 11.3, 12.1], "ωB97M-V": [10.0, 11.3, 12.1], "spread": [3.9, null, null]}}, "log10_share_of_sites_taken_if_it_did_not_react": {"r²SCAN+rVV10": [-6.6, -7.7, -8.5], "rev-vdW-DF2": [-8.5, -9.3, -9.8], "optB88-vdW": [-4.6, -6.1, -7.1], "HSE06-D3(BJ)": [-5.8, -7.1, -8.0], "ωB97M-V": [-5.8, -7.1, -8.0], "spread": [3.9, 3.2, 2.7]}}, "reactions": [{"equation": "Mo(CO)₆ → Mo(CO)₅* + CO"}, {"equation": "[CHO₂]* + Mo(CO)₆ → [CHO₂]Mo(CO)₅* + CO, where the inhibitor's group is in square brackets", "vibrations": "calculated and estimated", "over_its_transition_state_from_the_bound_molecule": {"log10_prefactor_per_second_at_250_C": 12.7, "arrhenius_activation_energy_eV_at_250_C": {"r²SCAN+rVV10": 1.31, "rev-vdW-DF2": 1.26, "optB88-vdW": 1.28, "HSE06-D3(BJ)": 1.36, "ωB97M-V": 1.35}, "log10_rate_constant_per_second": {"r²SCAN+rVV10": [-2.9, 0.1, 2.1], "rev-vdW-DF2": [-2.3, 0.6, 2.5], "optB88-vdW": [-2.5, 0.4, 2.4], "HSE06-D3(BJ)": [-3.5, -0.4, 1.7], "ωB97M-V": [-3.3, -0.3, 1.8], "spread": [1.2, 1.0, 0.8]}}, "log10_reverse_rate_constant_per_second": {"r²SCAN+rVV10": [6.0, 7.2, 8.0], "rev-vdW-DF2": [6.1, 7.3, 8.1], "optB88-vdW": [5.8, 7.0, 7.8], "HSE06-D3(BJ)": [5.0, 6.4, 7.3], "ωB97M-V": [4.3, 5.8, 6.8], "spread": [1.8, 1.5, 1.3]}, "desorption_of_its_by_product": "at once", "log10_chance_that_a_colliding_molecule_reacts_before_it_leaves": {"r²SCAN+rVV10": [-13.6, -11.7, -10.4], "rev-vdW-DF2": [-15.0, -12.8, -11.4], "optB88-vdW": [-11.3, -9.9, -8.9], "HSE06-D3(BJ)": [-13.5, -11.7, -10.4], "ωB97M-V": [-13.4, -11.6, -10.3], "spread": [3.7, 2.9, 2.5]}, "log10_rate_per_site_per_second_if_it_were_the_only_reaction": {"r²SCAN+rVV10": [-9.4, -7.6, -6.3], "rev-vdW-DF2": [-10.8, -8.7, -7.2], "optB88-vdW": [-7.1, -5.7, -4.8], "HSE06-D3(BJ)": [-9.3, -7.5, -6.3], "ωB97M-V": [-9.2, -7.4, -6.2], "spread": [3.7, 3.0, 2.4]}}]}}, "on_the_layer_with_one_molecule_missing": {"the_layer_alone": {"room_above_the_roomiest_site_Å": 3.4, "gap_eV": {"r²SCAN+rVV10": 4.69, "HSE06-D3(BJ)": 5.75}, "band_edges_from_the_vacuum_eV": {"r²SCAN+rVV10": {"highest_filled": -6.86, "lowest_empty": -2.17}, "HSE06-D3(BJ)": {"highest_filled": -7.67, "lowest_empty": -1.92}}, "dipole_e_Å": -0.28}, "binding": {"value": {"quantity": "adsorption energy of the whole precursor, which is negative where it binds", "eV": {"r²SCAN+rVV10": -0.68, "HSE06-D3(BJ)": -0.74, "optB88-vdW": -0.81, "rev-vdW-DF2": -0.48, "ωB97M-V": -0.75}, "agreement": "The slab's 5 methods with dispersion agree on the sign, and span 0.33 eV, or 49% of r²SCAN+rVV10's value."}, "held_by": "no bond or hydrogen bond, going by distances", "shortest_distances_Å": {"its O to the face's Al": 2.7}, "height_of_its_Mo_above_the_undisturbed_layer's_highest_heavy_atom_Å": 1.0, "bader_charge_of_the_bound_molecule_e": -0.02}, "reactions": [{"sort": "loss of its CO to the gas", "equation": "Mo(CO)₆ → Mo(CO)₅* + CO", "outcome": "DFT converged a saddle, which in the learned potential leads from the whole precursor to the products. On the way in between the inhibitors, the potential found no hump that lay above both its own top of the reaction and a level 1.1 eV under the gas.", "values": [{"quantity": "energy of the saddle, from the layer and the gas apart", "eV": {"r²SCAN+rVV10": 0.82, "HSE06-D3(BJ)": 0.7, "optB88-vdW": 0.65, "rev-vdW-DF2": 1.03, "ωB97M-V": 0.58}, "agreement": "The slab's 5 methods with dispersion agree on the sign, and span 0.45 eV, or 55% of r²SCAN+rVV10's value."}, {"quantity": "barrier, from the bound precursor to the saddle", "eV": {"r²SCAN+rVV10": 1.5, "HSE06-D3(BJ)": 1.44, "optB88-vdW": 1.46, "rev-vdW-DF2": 1.52, "ωB97M-V": 1.32}, "agreement": "The slab's 5 methods with dispersion span 0.20 eV, or 13% of r²SCAN+rVV10's value."}, {"quantity": "reaction energy with all the products on the surface, from the layer and the gas apart", "eV": {"r²SCAN+rVV10": 0.69, "HSE06-D3(BJ)": 0.57, "optB88-vdW": 0.54, "rev-vdW-DF2": 0.89, "ωB97M-V": 0.47}, "agreement": "The slab's 5 methods with dispersion agree on the sign, and span 0.42 eV, or 61% of r²SCAN+rVV10's value."}, {"quantity": "reaction energy with its last product in the gas, from the layer and the gas apart", "eV": {"r²SCAN+rVV10": 0.86, "HSE06-D3(BJ)": 0.77, "optB88-vdW": 0.77, "rev-vdW-DF2": 1.04, "ωB97M-V": 0.65}, "agreement": "The slab's 5 methods with dispersion agree on the sign, and span 0.39 eV, or 45% of r²SCAN+rVV10's value."}], "states": [{"state": "the reaction's top", "energy_eV": 0.82, "lengths_Å": {"Mo120–O71": 3.16, "Mo120–C121": 3.4}, "height_of_its_Mo_above_the_undisturbed_layer's_highest_heavy_atom_Å": 0.7, "bonded_neighbours_Å": {"O71": "H100 0.98, Al89 1.86, Al88 1.90", "Mo120": "C131 1.92, C123 2.03, C125 2.04, C129 2.06, C127 2.06", "C121": "O122 1.13"}, "bader_charges_e": {"O71": -1.52, "Mo120": 1.39, "C121": 1.22}, "gap_eV": {"r²SCAN+rVV10": 2.68, "HSE06-D3(BJ)": 3.41}, "dipole_e_Å": -0.68}, {"state": "the products on the surface", "energy_eV": 0.69, "lengths_Å": {"Mo120–O71": 2.52, "Mo120–C121": 5.67}, "height_of_its_Mo_above_the_undisturbed_layer's_highest_heavy_atom_Å": 0.2, "bonded_neighbours_Å": {"O71": "H100 0.99, Al89 1.89, Al88 1.95, Mo120 2.52", "Mo120": "C131 1.94, C123 2.02, C125 2.04, C129 2.06, C127 2.07, O71 2.52", "C121": "O122 1.13"}, "bader_charges_e": {"O71": -1.51, "Mo120": 1.41, "C121": 1.21}, "gap_eV": {"r²SCAN+rVV10": 2.86, "HSE06-D3(BJ)": 3.57}, "dipole_e_Å": -0.72}, {"state": "the surface without what leaves", "energy_eV": 0.86, "lengths_Å": {"Mo120–O71": 2.52}, "height_of_its_Mo_above_the_undisturbed_layer's_highest_heavy_atom_Å": 0.2, "bonded_neighbours_Å": {"O71": "H100 0.99, Al89 1.89, Al88 1.94, Mo120 2.52", "Mo120": "C131 1.94, C123 2.02, C125 2.03, C129 2.05, C127 2.07, O71 2.52"}, "bader_charges_e": {"O71": -1.51, "Mo120": 1.41}, "gap_eV": {"r²SCAN+rVV10": 2.85, "HSE06-D3(BJ)": 3.56}, "dipole_e_Å": -0.75}]}, {"sort": "an attack at a lone pair of the inhibitor's O", "equation": "[CHO₂]* + Mo(CO)₆ → [CHO₂]Mo(CO)₅* + CO", "outcome": "DFT converged a saddle. On the way in between the inhibitors, the potential found no hump that lay above both its own top of the reaction and a level 1.1 eV under the gas.", "doubts": ["Its by-product was started where a simple model of dispersion holds it well, so it may bind more strongly elsewhere on the surface.", "Some of these results are doubtful; see the notes after them."], "values": [{"quantity": "energy of the saddle, from the layer and the gas apart", "eV": {"r²SCAN+rVV10": 0.65, "HSE06-D3(BJ)": 0.68, "optB88-vdW": 0.54, "rev-vdW-DF2": 0.85, "ωB97M-V": 0.65}, "agreement": "The slab's 5 methods with dispersion agree on the sign, and span 0.31 eV, or 48% of r²SCAN+rVV10's value."}, {"quantity": "barrier, from the bound precursor to the saddle", "eV": {"r²SCAN+rVV10": 1.33, "HSE06-D3(BJ)": 1.41, "optB88-vdW": 1.35, "rev-vdW-DF2": 1.33, "ωB97M-V": 1.39}, "agreement": "The slab's 5 methods with dispersion span 0.08 eV, or 6% of r²SCAN+rVV10's value."}, {"quantity": "reaction energy with all the products on the surface, from the layer and the gas apart", "eV": {"r²SCAN+rVV10": -0.08, "HSE06-D3(BJ)": -0.12, "optB88-vdW": -0.23, "rev-vdW-DF2": 0.12, "ωB97M-V": -0.2}, "agreement": "The slab's 5 methods with dispersion disagree on the sign, and span 0.35 eV, about a value near zero."}, {"quantity": "reaction energy with its last product in the gas, from the layer and the gas apart", "eV": {"r²SCAN+rVV10": 0.14, "HSE06-D3(BJ)": 0.11, "optB88-vdW": 0.05, "rev-vdW-DF2": 0.31, "ωB97M-V": 0.02}, "agreement": "The slab's 5 methods with dispersion agree on the sign, and span 0.29 eV, or 207% of r²SCAN+rVV10's value."}], "states": [{"state": "the reaction's top", "energy_eV": 0.65, "lengths_Å": {"Mo120–O110": 2.66, "Mo120–C121": 2.62}, "height_of_its_Mo_above_the_undisturbed_layer's_highest_heavy_atom_Å": 1.1, "other_changes_among_the_surface's_own_bonds": "O70–Al84 formed", "bonded_neighbours_Å": {"O110": "C109 1.23", "Mo120": "C131 1.93, C123 1.99, C125 2.05, C127 2.06, C129 2.07, C121 2.62", "C121": "O122 1.13, Mo120 2.62"}, "bader_charges_e": {"O110": -1.24, "Mo120": 1.53, "C121": 1.16}, "gap_eV": {"r²SCAN+rVV10": 2.66, "HSE06-D3(BJ)": 3.41}, "dipole_e_Å": -0.49}, {"state": "the products on the surface", "energy_eV": -0.08, "lengths_Å": {"Mo120–O110": 2.24, "Mo120–C121": 4.9}, "height_of_its_Mo_above_the_undisturbed_layer's_highest_heavy_atom_Å": 1.0, "other_changes_among_the_surface's_own_bonds": "O70–Al84 formed", "bonded_neighbours_Å": {"O110": "C109 1.24, Mo120 2.24", "Mo120": "C131 1.96, C123 1.97, C125 2.04, C127 2.06, C129 2.10, O110 2.24", "C121": "O122 1.13"}, "bader_charges_e": {"O110": -1.25, "Mo120": 1.53, "C121": 1.21}, "gap_eV": {"r²SCAN+rVV10": 2.95, "HSE06-D3(BJ)": 3.7}, "dipole_e_Å": -0.54}, {"state": "the surface without what leaves", "energy_eV": 0.14, "lengths_Å": {"Mo120–O110": 2.24}, "height_of_its_Mo_above_the_undisturbed_layer's_highest_heavy_atom_Å": 1.0, "other_changes_among_the_surface's_own_bonds": "O70–Al84 formed", "bonded_neighbours_Å": {"O110": "C109 1.24, Mo120 2.24", "Mo120": "C131 1.96, C123 1.97, C125 2.05, C127 2.06, C129 2.10, O110 2.24"}, "bader_charges_e": {"O110": -1.25, "Mo120": 1.53}, "gap_eV": {"r²SCAN+rVV10": 2.93, "HSE06-D3(BJ)": 3.67}, "dipole_e_Å": -0.55}], "positions_Å": {"the reaction's top": "Al89 7.65 5.65 15.30; C109 4.37 9.01 17.30; O110 4.87 8.65 18.37; Mo120 4.54 6.16 19.22; C121 2.77 8.03 19.73; O122 2.26 8.82 20.35; C123 5.97 6.01 17.85; O124 6.91 5.67 17.23; C125 3.05 5.53 17.95; O126 2.21 5.18 17.26; C127 5.99 6.96 20.45; O128 6.82 7.38 21.11; C129 3.48 5.59 20.91; O130 3.03 5.07 21.83; C131 5.14 4.35 19.50; O132 5.49 3.26 19.66"}, "notes_on_the_results": {"doubts": ["Its saddle wasn't followed down to the reactants and the products."]}}], "rates": {"celsius": [150, 250, 350], "gas_pressure_Pa": 10, "log10_collisions_with_a_site_per_second": [4.2, 4.2, 4.1], "the_whole_molecule": {"vibrations": "estimated", "entropy_of_adsorption_J_per_mol_K_at_250_C_and_1_bar": -162, "desorption": {"log10_prefactor_per_second_at_250_C": 16.4, "arrhenius_activation_energy_eV_at_250_C": {"r²SCAN+rVV10": 0.57, "rev-vdW-DF2": 0.37, "optB88-vdW": 0.7, "HSE06-D3(BJ)": 0.63, "ωB97M-V": 0.63}, "log10_rate_constant_per_second": {"r²SCAN+rVV10": [9.6, 11.0, 11.8], "rev-vdW-DF2": [12.0, 12.8, "at once"], "optB88-vdW": [8.1, 9.7, 10.8], "HSE06-D3(BJ)": [8.9, 10.4, 11.3], "ωB97M-V": [8.9, 10.3, 11.3], "spread": [3.9, 3.1, null]}}, "log10_share_of_sites_taken_if_it_did_not_react": {"r²SCAN+rVV10": [-5.4, -6.8, -7.7], "rev-vdW-DF2": [-7.8, -8.7, -9.3], "optB88-vdW": [-3.9, -5.6, -6.7], "HSE06-D3(BJ)": [-4.7, -6.2, -7.2], "ωB97M-V": [-4.7, -6.2, -7.2], "spread": [3.9, 3.1, 2.6]}}, "reactions": [{"equation": "Mo(CO)₆ → Mo(CO)₅* + CO", "vibrations": "calculated and estimated", "over_its_transition_state_from_the_bound_molecule": {"log10_prefactor_per_second_at_250_C": 12.8, "log10_rate_constant_per_second": {"r²SCAN+rVV10": [-4.8, -1.4, 0.9], "rev-vdW-DF2": [-5.0, -1.6, 0.7], "optB88-vdW": [-4.4, -1.1, 1.1], "HSE06-D3(BJ)": [-4.1, -0.9, 1.3], "ωB97M-V": [-2.7, 0.2, 2.3], "spread": [2.3, 1.8, 1.6]}}, "log10_rate_per_site_per_second_if_it_were_the_only_reaction": {"r²SCAN+rVV10": [-10.3, -8.3, -6.9], "rev-vdW-DF2": [-12.8, -10.3, -8.6], "optB88-vdW": [-8.3, -6.7, -5.5], "HSE06-D3(BJ)": [-8.9, -7.1, -5.9], "ωB97M-V": [-7.4, -5.9, -4.9], "spread": [5.4, 4.4, 3.7]}}, {"equation": "[CHO₂]* + Mo(CO)₆ → [CHO₂]Mo(CO)₅* + CO, where the inhibitor's group is in square brackets", "vibrations": "calculated and estimated", "over_its_transition_state_from_the_bound_molecule": {"log10_prefactor_per_second_at_250_C": 12.3, "arrhenius_activation_energy_eV_at_250_C": {"r²SCAN+rVV10": 1.31, "rev-vdW-DF2": 1.31, "optB88-vdW": 1.33, "HSE06-D3(BJ)": 1.39, "ωB97M-V": 1.37}, "log10_rate_constant_per_second": {"r²SCAN+rVV10": [-3.2, -0.3, 1.7], "rev-vdW-DF2": [-3.3, -0.3, 1.7], "optB88-vdW": [-3.5, -0.5, 1.6], "HSE06-D3(BJ)": [-4.3, -1.1, 1.1], "ωB97M-V": [-4.0, -0.9, 1.2], "spread": [1.1, 0.8, 0.6]}}, "log10_reverse_rate_constant_per_second": {"r²SCAN+rVV10": [3.5, 5.1, 6.3], "rev-vdW-DF2": [3.4, 5.1, 6.2], "optB88-vdW": [2.9, 4.7, 5.9], "HSE06-D3(BJ)": [2.7, 4.5, 5.7], "ωB97M-V": [2.1, 4.0, 5.3], "spread": [1.4, 1.1, 1.0]}, "desorption_of_its_by_product": {"log10_rate_constant_per_second": {"r²SCAN+rVV10": ["at once", "at once", "at once"], "rev-vdW-DF2": ["at once", "at once", "at once"], "optB88-vdW": [12.4, 12.9, "at once"], "HSE06-D3(BJ)": ["at once", "at once", "at once"], "ωB97M-V": ["at once", "at once", "at once"]}}, "log10_chance_that_a_colliding_molecule_reacts_before_it_leaves": {"r²SCAN+rVV10": [-12.9, -11.2, -10.1], "rev-vdW-DF2": [-15.3, -13.2, -11.7], "optB88-vdW": [-11.6, -10.2, -9.2], "HSE06-D3(BJ)": [-13.2, -11.5, -10.3], "ωB97M-V": [-12.9, -11.2, -10.1], "spread": [3.7, 3.0, 2.5]}, "log10_rate_per_site_per_second_if_it_were_the_only_reaction": {"r²SCAN+rVV10": [-8.7, -7.1, -6.0], "rev-vdW-DF2": [-11.1, -9.0, -7.6], "optB88-vdW": [-7.4, -6.1, -5.1], "HSE06-D3(BJ)": [-9.0, -7.3, -6.2], "ωB97M-V": [-8.7, -7.1, -5.9], "spread": [3.7, 2.9, 2.5]}}]}}, "run_times": ["annealing of the layer with the learned potential PET-MAD and D3(BJ), 2 runs (119 to 121 atoms): 277 to 380 s each on 16 vCPUs (Intel Xeon).", "search for the precursor's poses on the layer with the learned potential PET-MAD and D3(BJ), 2 runs (132 to 134 atoms): 584 to 905 s each on 16 vCPUs (AMD EPYC, Intel Xeon).", "search for the precursor's reaction in the layer with the learned potential PET-MAD and D3(BJ), 4 runs (132 to 134 atoms): 2,079 to 2,759 s each on 16 vCPUs (AMD EPYC, Intel Xeon).", "r²SCAN+rVV10 relaxation of a molecule in the DFT code, with the learned potential PET-MAD choosing the steps, 2 runs (2 to 13 atoms): 14 to 85 s each on 8 vCPUs (AMD EPYC).", "r²SCAN+rVV10 single point of a molecule in the DFT code, with a search for lower electronic states, 2 runs (2 to 13 atoms): 18 to 46 s each on 8 vCPUs (AMD EPYC).", "r²SCAN+rVV10 relaxation, with the learned potential PET-MAD choosing the steps, 21 runs (119 to 134 atoms): 32 to 319 s each on 16 vCPUs (AMD EPYC, Intel Xeon).", "anneals by molecular dynamics, and relaxations with a learned potential, and not DFT, 6 runs (132 to 134 atoms): 119 to 189 s each on one shared H100.", "r²SCAN+rVV10 single point, with a search for lower electronic states, 17 runs (119 to 134 atoms): 49 to 258 s each on 16 vCPUs (AMD EPYC, Intel Xeon).", "r²SCAN+rVV10 search for a saddle in the DFT code, with the learned potential PET-MAD choosing the steps, 6 runs (132 to 134 atoms): 271 to 571 s each on 16 vCPUs (AMD EPYC, Intel Xeon).", "rev-vdW-DF2 single point, with a search for lower electronic states, 3 runs (119 to 132 atoms): 40 to 95 s each on 16 vCPUs (AMD EPYC, Intel Xeon).", "optB88-vdW single point, with a search for lower electronic states, 3 runs (119 to 132 atoms): 40 to 181 s each on 16 vCPUs (AMD EPYC, Intel Xeon).", "HSE06-D3(BJ) single point, with a search for lower electronic states, 3 runs (119 to 132 atoms): 170 to 545 s each on 16 vCPUs (AMD EPYC, Intel Xeon).", "ωB97M-V single point, with a search for lower electronic states, 3 runs (119 to 132 atoms): 390 to 716 s each on 16 vCPUs (AMD EPYC).", "rev-vdW-DF2 single point of a molecule in the DFT code, with a search for lower electronic states, 2 runs (2 to 13 atoms): 12 to 25 s each on 8 vCPUs (AMD EPYC).", "optB88-vdW single point of a molecule in the DFT code, with a search for lower electronic states, 2 runs (2 to 13 atoms): 10 to 25 s each on 8 vCPUs (AMD EPYC).", "HSE06-D3(BJ) single point of a molecule in the DFT code, with a search for lower electronic states (13 atoms): 9 s on one H200.", "ωB97M-V single point of a molecule in the DFT code, with a search for lower electronic states (13 atoms): 17 s on one H200.", "HSE06-D3(BJ) single point of a molecule in the DFT code, with a search for lower electronic states (2 atoms): 11 s on 8 vCPUs (AMD EPYC).", "ωB97M-V single point of a molecule in the DFT code, with a search for lower electronic states (2 atoms): 28 s on 8 vCPUs (AMD EPYC).", "rev-vdW-DF2 single points on 7 structures in the DFT code, with a search for lower electronic states, 2 runs (132 to 134 atoms): 386 to 427 s each on 16 vCPUs (Intel Xeon).", "optB88-vdW single points on 7 structures in the DFT code, with a search for lower electronic states, 2 runs (132 to 134 atoms): 473 to 582 s each on 16 vCPUs (Intel Xeon).", "HSE06-D3(BJ) single points on 7 structures in the DFT code, with a search for lower electronic states, 2 runs (132 to 134 atoms): 1,414 to 2,241 s each on 16 vCPUs (Intel Xeon).", "ωB97M-V single points on 7 structures in the DFT code, with a search for lower electronic states, 2 runs (132 to 134 atoms): 5,850 to 13,666 s each on 16 vCPUs (AMD EPYC, Intel Xeon).", "r²SCAN+rVV10 force constants by finite differences in the DFT code, 6 runs (119 to 134 atoms): 70 to 1,413 s each on 16 vCPUs (AMD EPYC, Intel Xeon).", "r²SCAN+rVV10 force constants by finite differences in the DFT code (13 atoms): 432 s on 8 vCPUs (AMD EPYC)."]}